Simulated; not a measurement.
{"formula": "LaRh3", "space_group": "R-3m", "property": "vacancy", "of": {"defect": "Rh vacancy", "site": ["Rh", "6c", 0, 0, 0.3324], "charge": 0}, "method": {"name": "r²SCAN supercell, relaxed in a fixed cell", "program": "dft", "known_error": "In 25 pure metals the vacancy's energy was 0.3 eV from the measured one on average and up to 1.1 eV off; no alloy or metallic compound was checked, and of magnetic compounds only two oxides, whose O vacancies were 0.3 and 0.9 eV too high."}, "notes": ["It is in a supercell of 48 atoms that repeats every 10.6 Å.", "In the compound the chemical potential of Rh is at most its element's, and wherever it is lower, the vacancy costs less by as much.", "An element's sites are numbered in the order in which the structure lists them."], "values": {"formation_energy_with_its_atom_put_in_its_element_eV": 0.95, "the_same_with_no_atom_moved_eV": 1.13, "element_as": "fcc Rh (space group Fm-3m)", "change_of_net_moment_muB": 0.0}, "structure": {"cell": {"a": 5.318, "c": 26.576}, "sites": [["La", "3a", 0, 0, 0], ["La", "6c", 0, 0, 0.1382], ["Rh", "3b", 0, 0, 0.5], ["Rh", "6c", 0, 0, 0.3324], ["Rh", "18h", 0.1674, 0.8326, 0.2525]], "relaxed_in": "r²SCAN", "starting_structure": "a measured one from the Crystallography Open Database"}, "ground_state": {"method": "r²SCAN", "program": "dft", "energy_above_hull_meV_per_atom": 0, "magnetic_order": "none"}, "notes_on_the_results": {"notes": ["Of the sites that DFT relaxed, the cheapest is Rh2.", "Relaxing moves the nearest atoms: 9 Rh by under 0.01 Å; 3 La by 0.17 Å inwards.", "A learned potential (PET-OMat) gave DFT its first guesses, and found no other low minimum by pushing the atoms around this vacancy. Also relaxed: Rh1, 0.68 eV higher (its largest move is Rh's 0.05 Å); Rh3, 0.73 eV higher (its largest move is Rh's 0.25 Å). That comparison is only on the relaxation's coarser k-points."]}, "run_times": {"this_property": ["The learned potential PET-OMat, relaxations of a supercell with a vacancy (47 atoms, 3 defect positions): 52 s on 16 vCPUs (AMD EPYC).", "r²SCAN relaxation in a fixed cell, 4 runs (16 k-points): from 18 s (47 atoms, 5 steps) to 34 s (47 atoms, 4 steps) on 16 vCPUs (AMD EPYC), summing to 99 s.", "r²SCAN single point, 9 runs: from 14 s (12 atoms, 864 k-points) to 96 s (47 atoms, 6×6×6 k-mesh) on 16 vCPUs (AMD EPYC), summing to 6.2 min.", "r²SCAN single point, 3 runs: from 8 s (12 atoms, 64 k-points) to 34 s (47 atoms, 16 k-points) on 4 vCPUs (AMD EPYC), summing to 67 s.", "Together these used 2.4 vCPU-hours.", "Its runs, timed or not, include those on the perfect crystal, but not any shared ones behind its element's energy."]}}